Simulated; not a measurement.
{"title": "Selective deposition: binding and first reactions of EtOH [ethanol] on bare W(110)", "notation": "A star marks what is bound to the surface.", "series": [{"series": "Selective deposition: EtOH [ethanol] on each surface", "what_changes": "the surface"}, {"series": "Selective deposition: each inhibitor on bare W(110)", "what_changes": "the inhibitor"}], "method": {"slab": "The slab was cut from the bulk crystal, with 4 atomic layers. The lowest 2 are held at the bulk's places. For this record DFT relaxed all but the 32 held atoms of the slab's 64 (W₆₄), in a periodic cell of 10.95 by 10.95 Å at 109° (1.13 nm²) that is 25 Å high.", "dft": "Plane-wave PAW DFT, with a cutoff of 540 eV (around which the plane waves fade out), a 3×3 mesh of k-points centred on Γ, Gaussian smearing of 0.2 eV and a dipole correction. Each gas is one molecule in a box, at the same cutoff. Structures were converged on r²SCAN+rVV10's own forces, to 0.03 eV/Å unless a doubt says otherwise, by our optimiser, in which a learned potential only chooses the next point. Each energy is then a single point with a search for lower electronic states, magnetic ones included. The values in optB88-vdW, rev-vdW-DF2 and RPBE are such single points on r²SCAN+rVV10's structures, and not those methods' own minima or saddles. RPBE has no dispersion term, so can put a state that dispersion binds, as it does a large adsorbed molecule, far too high.", "search_for_poses": "Poses of the whole molecule were proposed by the learned potential PET-MAD-S 1.6.0 and another learned potential, from 240 starts and by brief heating. DFT relaxed 6 of the lowest. The bound state is the lowest that stayed whole, of those and of the reactions' own starts, and a lower one may exist.", "search_for_reactions": "The sorts of reaction were chosen by rule, from the molecule's groups and the face's sites. Each was searched with the potential PET-MAD (PET-MAD-S 1.6, learned from r²SCAN without spin), with D3(BJ) added, from many docked starts at a few sites of each kind and from the lowest poses, by climbing from half-made bonds and by driving them. DFT followed the likeliest paths of the likeliest sorts, going by their tops and by how firmly their products are held. A product is its own path's, and a lower one may lie at another site. A saddle has a negative curvature in DFT, and was followed down on both sides. No barrier was searched for between the gas, the bound state and a path's own start. A lower path, or another reaction altogether, may exist.", "warnings": "The optimiser's points go through the program's interface for dynamics, which can warn of a trajectory's energy whenever the search jumps to an unrelated structure. A real change of electronic state at a given structure shows against its single point, and is then listed as a doubt.", "states": "All of these are r²SCAN+rVV10's, unless a key names another method. An atom's number is its place in the cell, and a bonded neighbour is any atom within about 1.3 times the sum of the covalent radii, which at a saddle can be a mere contact. Energies count from the surface before the step, with any arriving gas far away. An imaginary wavenumber is from DFT's curvature along a direction that the optimiser's model gave, so its size is a lower limit. Where a molecule has no bound empty level, its LUMO is a state of its box. A d band's centre is taken from 10 eV below the Fermi level to 5 eV above. The dipole is the whole cell's, and is positive where its positive end is on top. Lists of vibrations hold the other atoms still, and so can give a smaller imaginary one. Positions are those of the molecule and the atoms that hold it, with the vacuum along +z."}, "known_errors": ["This method's transition states missed our check against measurements: r²SCAN+rVV10 put 18 of 19, mostly of small molecules on silicon and metals, lower against the gas than experiments do, and was off by 0.38 eV on average (76% of their mean size, or 3.7 decades in a rate at 250 °C), and rev-vdW-DF2 by 0.30 eV (59%). A second check judged r²SCAN+rVV10's mean errors by pass marks that we fixed beforehand. Its measurements are mostly of small molecules, and its desorptions mostly of weakly bound ones, near 200 K. The 55 free-energy barriers to desorption from metals were 22% off, mostly too high, which passes, but is no better than guessing one value for all (rev-vdW-DF2 was 30% off, mostly too low, and misses). Without Au and Ag r²SCAN+rVV10's error is 32%, which would miss. The 31 on bare oxides and graphite were 18% off, which passes (rev-vdW-DF2 was 29% off, and misses). The 20 prefactors of desorption were 1.5 decades off, mostly too high, which only just passes, but is no better than guessing one value for all. The 16 free-energy barriers to a first reaction on metals were 26% off, mostly too low, which misses (rev-vdW-DF2 was 26% off, mostly too low, and misses). The 14 free-energy barriers to a layer's decomposition on metals were 51% off, mostly too high, which misses, and is no better than guessing one value for all (rev-vdW-DF2 was 50% off, and misses). The worst was four times too high, in a perfect layer that left its fragments no free site, and 3 more layers gave no value. The 10 chances that a precursor reacts at a collision were 4.2 decades off, too high in 8, which misses, and is no better than guessing one value for all (rev-vdW-DF2 was 4.0 decades off, too high in 8, and misses). About half of those references are our estimates from the dose that saturates a face, whereas the calculation is for its best site. The 12 chances that H₂ or CH₄ reacts at a collision with a metal were 1.6 decades off, too high in 12, which passes (rev-vdW-DF2 was 1.0 decades off, too high in 10, and passes). The 43 full layers' densities were 27% off, which misses. On metals the outcome was right for 42 of 43 molecules that react on heating, and 18 of 27 that leave whole, which misses. Another 5 of its slowest cases hadn't ended. No rate was checked for a precursor of Mo, Ru or Hf, on a native oxide, or for any precursor on a layer.", "In r²SCAN+rVV10, 39 bound states moved by 0.02 eV on average (1% of the binding), and by 0.2 eV at most. The tops of 34 fastest reactions moved by 0.11 eV (11% of the barrier): four were lower by 0.1 to 0.5 eV, and three were higher, the worst by 0.8 and 1.2 eV. Once a slower reaction's top fell by 0.5 eV, which made it the fastest. Both searches share their potentials and their rules for sites, so they can miss the same path.", "Outside the rates, energies are electronic ones, extrapolated to no smearing, with no zero-point, thermal or entropy terms and no spin–orbit coupling. They hold for this slab and coverage, and the slab's size wasn't varied for this case.", "The face is one ideal slab, without steps, defects or impurities other than any that its description names, and it carries one such molecule in each cell.", "These are calculated steps on ideal slabs, and no forecast of whether or where a film grows, even where the methods agree. A rule that we built on such steps called 22 of 50 published cases of selective deposition rightly (44%), where always saying “no selectivity” gets 25."], "binding": {"value": {"quantity": "adsorption energy, which is negative where it binds. With its sign turned it's the barrier to desorption, if none lies in the way of adsorption", "eV": {"r²SCAN+rVV10": -1.14, "optB88-vdW": -1.0, "rev-vdW-DF2": -0.96, "RPBE": -0.25}, "agreement": "The slab's 3 methods with dispersion agree on the sign, and span 0.18 eV, or 16% of r²SCAN+rVV10's value. RPBE, without dispersion, has the same sign as r²SCAN+rVV10."}, "relaxed_poses_above_the_lowest_in_r²SCAN+rVV10_eV": "0.00, 0.01, 0.01, 0.01, 0.02, 0.07. These are the relaxations' own energies, before any search for a lower magnetic state.", "held_by": "1 bond between its O and the face's W", "shortest_distances_Å": {"its O to the face's W": 2.19}, "states": {"the surface alone": {"bonded_neighbours_Å": {"W49": "10 W at 2.68 to 3.16"}, "bader_charges_e": {"W49": -0.06}, "work_function_eV": 4.99, "d_band_centres_from_the_fermi_level_eV": {"W49": -0.2}, "dipole_e_Å": 0.06}, "the free molecule": {"bonded_neighbours_Å": {"O67": "H73 0.96, C66 1.43", "H73": "O67 0.96"}, "bader_charges_e": {"O67": -1.11, "H73": 0.56}, "homo_lumo_gap_eV": {"r²SCAN+rVV10": 6.35}}, "the bound molecule": {"bonded_neighbours_Å": {"W49": "O67 2.19, 10 W at 2.75 to 3.19", "O67": "H73 0.97, C66 1.46, W49 2.19", "H73": "O67 0.97"}, "bader_charges_e": {"W49": 0.23, "O67": -1.18, "H73": 0.6, "sum over the atoms from the gas": 0.0}, "work_function_eV": 3.98, "dipole_e_Å": 0.69}}, "vibrations": {"method": "r²SCAN+rVV10, harmonic, with imaginary wavenumbers written as negative", "moving_atoms": "C2H6O", "zero_point_energy_less_the_reactants_eV": 0.03, "wavenumbers_per_cm": [3700, 3104, 3092, 3066, 3034, 2991, 1486, 1469, 1461, 1400, 1380, 1343, 1253, 1110, 1064, 1013, 857, 789, 431, 357, 291, 231, 180, 97, 74, 44, 32]}, "positions_Å": "W49 3.65 5.17 12.76; C65 5.56 5.24 16.37; C66 4.25 5.88 15.99; O67 3.57 5.12 14.95; H68 6.25 5.22 15.51; H69 5.43 4.22 16.72; H70 6.04 5.83 17.16; H71 3.57 5.95 16.84; H72 4.38 6.87 15.55; H73 3.33 4.23 15.26"}, "reactions": [{"sort": "scission of its O–H bond", "equation": "EtOH → OEt* + H*, by O–H scission", "reacting_bonds": {"where_the_path's_search_began": "with the molecule's H brought to a W atom bonded to ten W, and its O to a W atom bonded to ten W", "bonds_to_break": ["O67–H73"], "pairs_that_the_search_drew_together": ["H73–W64", "O67–W49"]}, "outcome": "One saddle was found on the path.", "values": [{"quantity": "barrier, from the bound molecule to the highest saddle", "eV": {"r²SCAN+rVV10": 0.31, "optB88-vdW": 0.37, "rev-vdW-DF2": 0.32, "RPBE": 0.46}, "agreement": "The slab's 3 methods with dispersion span 0.06 eV, or 19% of r²SCAN+rVV10's value."}, {"quantity": "energy of the highest saddle, from the reactants apart", "eV": {"r²SCAN+rVV10": -0.83, "optB88-vdW": -0.63, "rev-vdW-DF2": -0.65, "RPBE": 0.21}, "agreement": "The slab's 3 methods with dispersion agree on the sign, and span 0.20 eV, or 24% of r²SCAN+rVV10's value. RPBE, without dispersion, has the opposite sign to r²SCAN+rVV10."}, {"quantity": "reaction energy with all the products on the surface, from the reactants apart", "eV": {"r²SCAN+rVV10": -2.79, "optB88-vdW": -2.44, "rev-vdW-DF2": -2.43, "RPBE": -1.42}, "agreement": "The slab's 3 methods with dispersion agree on the sign, and span 0.36 eV, or 13% of r²SCAN+rVV10's value. RPBE, without dispersion, has the same sign as r²SCAN+rVV10."}], "states": [{"state": "the path's start", "is": "a minimum", "energy_eV": -1.06, "lengths_Å": {"O67–H73": 0.98, "H73–W64": 2.9, "O67–W49": 2.35}, "bonded_neighbours_Å": {"W49": "O67 2.35, 10 W at 2.70 to 3.21", "W64": "10 W at 2.62 to 3.21", "O67": "H73 0.98, C66 1.48, W49 2.35, W61 2.40", "H73": "O67 0.98"}, "bader_charges_e": {"W49": 0.09, "W64": -0.13, "O67": -1.19, "H73": 0.59, "sum over the atoms from the gas": -0.03}, "work_function_eV": 3.98, "dipole_e_Å": 0.68, "other_bonds_since_the_reactants": "W61–O67 formed"}, {"state": "the saddle", "is": "a saddle", "energy_eV": -0.83, "lengths_Å": {"O67–H73": 1.18, "H73–W64": 2.29, "O67–W49": 2.28}, "imaginary_wavenumber_per_cm": 1200, "bonded_neighbours_Å": {"W49": "O67 2.28, 10 W at 2.69 to 3.26", "W64": "10 W at 2.63 to 3.26", "O67": "H73 1.18, C66 1.47, W61 2.25, W49 2.28", "H73": "O67 1.18"}, "bader_charges_e": {"W49": 0.14, "W64": -0.07, "O67": -1.17, "H73": 0.25, "sum over the atoms from the gas": -0.35}, "work_function_eV": 4.22, "dipole_e_Å": 0.53, "other_bonds_since_the_reactants": "W61–O67 formed"}, {"state": "the path's end", "is": "a minimum", "energy_eV": -2.79, "lengths_Å": {"O67–H73": 2.78, "H73–W64": 2.04, "O67–W49": 2.12}, "bonded_neighbours_Å": {"W49": "H73 2.05, O67 2.12, 10 W at 2.67 to 3.20", "W64": "H73 2.04, 10 W at 2.67 to 3.20", "O67": "C66 1.46, W49 2.12, W50 2.21, W61 2.23", "H73": "W52 1.90, W64 2.04, W49 2.05"}, "bader_charges_e": {"W49": 0.35, "W64": 0.07, "O67": -1.22, "H73": -0.49, "sum over the atoms from the gas": -1.14}, "work_function_eV": 4.28, "dipole_e_Å": 0.5, "other_bonds_since_the_reactants": "W49–H73, W50–O67, W52–H73 and W61–O67 formed"}], "vibrations_at_its_top": {"method": "r²SCAN+rVV10, harmonic, with imaginary wavenumbers written as negative", "moving_atoms": "C2H6O", "zero_point_energy_less_the_reactants_eV": -0.15, "wavenumbers_per_cm": [3109, 3102, 3077, 3023, 3017, 1495, 1479, 1473, 1411, 1394, 1319, 1272, 1152, 1104, 998, 839, 805, 765, 494, 302, 270, 220, 180, 79, 65, 38, -1203]}, "positions_Å": {"the saddle": "W49 3.68 5.17 12.66; W61 0.90 5.18 12.70; W64 1.80 2.51 12.61; C65 3.60 5.05 16.47; C66 2.31 5.39 15.77; O67 2.29 4.81 14.42; H68 4.46 5.45 15.91; H69 3.73 3.98 16.57; H70 3.60 5.50 17.46; H71 1.44 4.99 16.29; H72 2.18 6.46 15.63; H73 2.86 3.80 14.19", "the path's end": "W49 3.71 5.14 12.68; W50 2.71 7.75 12.68; W52 4.57 2.58 12.65; W61 0.86 5.20 12.68; W64 1.80 2.57 12.65; C65 2.17 4.85 16.18; C66 2.39 6.19 15.52; O67 2.39 6.06 14.06; H68 3.00 4.17 15.98; H69 1.24 4.39 15.85; H70 2.11 5.00 17.26; H71 1.58 6.89 15.75; H72 3.35 6.63 15.78; H73 3.28 3.44 13.74"}}, {"sort": "scission of one of its C–H bonds", "equation": "EtOH → C₂H₅O* + H*, by C–H scission", "reacting_bonds": {"where_the_path's_search_began": "at a C bonded to one C and three H, over one W atom", "bonds_to_break": ["C65–H68"], "pairs_that_the_search_drew_together": ["H68–W52", "C65–W52"]}, "outcome": "One saddle was found on the path. The product has a lower form, which a learned potential found and DFT relaxed, and the way to it wasn't calculated. The reaction energy is that form's.", "values": [{"quantity": "barrier, from the bound molecule to the highest saddle", "eV": {"r²SCAN+rVV10": 0.66, "optB88-vdW": 0.78, "rev-vdW-DF2": 0.68, "RPBE": 0.94}, "agreement": "The slab's 3 methods with dispersion span 0.12 eV, or 18% of r²SCAN+rVV10's value."}, {"quantity": "energy of the highest saddle, from the reactants apart", "eV": {"r²SCAN+rVV10": -0.48, "optB88-vdW": -0.22, "rev-vdW-DF2": -0.28, "RPBE": 0.7}, "agreement": "The slab's 3 methods with dispersion agree on the sign, and span 0.26 eV, or 54% of r²SCAN+rVV10's value. RPBE, without dispersion, has the opposite sign to r²SCAN+rVV10."}, {"quantity": "reaction energy with all the products on the surface, from the reactants apart", "eV": {"r²SCAN+rVV10": -1.9, "optB88-vdW": -1.46, "rev-vdW-DF2": -1.55, "RPBE": -0.49}, "agreement": "The slab's 3 methods with dispersion agree on the sign, and span 0.44 eV, or 23% of r²SCAN+rVV10's value. RPBE, without dispersion, has the same sign as r²SCAN+rVV10."}], "states": [{"state": "the saddle", "is": "a saddle", "energy_eV": -0.48, "lengths_Å": {"C65–H68": 1.49, "H68–W52": 1.82, "C65–W52": 2.43}, "imaginary_wavenumber_per_cm": 1076, "bonded_neighbours_Å": {"W52": "H68 1.82, C65 2.43, 10 W at 2.72 to 3.22", "C65": "H69 1.09, H70 1.09, C66 1.50, W52 2.43", "H68": "W52 1.82, W64 2.15"}, "bader_charges_e": {"W52": 0.25, "C65": -0.23, "H68": -0.16, "sum over the atoms from the gas": -0.39}, "work_function_eV": 4.11, "dipole_e_Å": 0.6, "other_bonds_since_the_reactants": "W49–O67 and W64–H68 formed"}, {"state": "the settled product", "bonded_neighbours_Å": {"W52": "H68 2.05, C65 2.32, 10 W at 2.69 to 3.19", "C65": "H69 1.10, H70 1.14, C66 1.52, W52 2.32, W56 2.42", "H68": "W64 1.91, W63 2.05, W52 2.05"}, "bader_charges_e": {"W52": 0.35, "C65": -0.43, "H68": -0.5}, "work_function_eV": 4.12, "dipole_e_Å": 0.6}]}], "rates": {"about": "Rates are by transition-state theory, from each named method's energies on r²SCAN+rVV10's structures, with a value for each temperature. The spread is the range of the methods' logarithms. rev-vdW-DF2 and optB88-vdW are close kin, so their agreement shows little. Gases are ideal, with their translation, rigid rotation, symmetry number and spin. Calculated vibrations are r²SCAN+rVV10's harmonic ones, of the whole molecule and of the surface's light atoms that it engages. A small imaginary one counts as real, and any under 50 cm⁻¹ is raised to that. Estimated vibrations come from a rule of ours, which turns a gas's rigid motions into soft vibrations and is fitted to calculated ones, so their prefactors are only typical ones. On 919 calculated states, most of them outside that fit, it misses the free energy's thermal part by 12% on average (about 13-fold in a rate at 280 °C), and by far more with bulky ligands, so it's shifted to match a like calculated state where there is one. Every site is taken to cover 0.2 nm², to match the calculated one, to ignore its neighbours and to trap each molecule that strikes it while it's empty. Desorption follows from that by detailed balance. “At once” marks a constant over kT/h, about 10¹³ s⁻¹, where this theory fails and no spread is given. A reaction's rate is how fast an unreacted site is converted for good, if that were its only reaction. A product can fall back until its by-product leaves, or until a further step uses it up, which is assumed to take a second. Only the time that a site spends unreacted is counted, so a rate can exceed that step's. An H atom that splits off an arriving molecule on a metal is assumed not to return. The rate includes the wait for a molecule, so it can't exceed the collisions, and methods that all reach that limit may still differ on the barrier. Tunnelling, other conformers and a weakly bound molecule's free gliding are left out, so the spread isn't the whole error. These are single steps on an ideal face, and not rates of growth.", "celsius": [150, 250, 350, 450], "gas_pressure_Pa": 10, "log10_collisions_with_a_site_per_second": [4.6, 4.5, 4.5, 4.5], "the_whole_molecule": {"vibrations": "calculated", "entropy_of_adsorption_J_per_mol_K_at_250_C_and_1_bar": -154, "desorption": {"log10_prefactor_per_second_at_250_C": 16.3, "arrhenius_activation_energy_eV_at_250_C": {"r²SCAN+rVV10": 1.04, "rev-vdW-DF2": 0.86, "optB88-vdW": 0.9}, "log10_rate_constant_per_second": {"r²SCAN+rVV10": [4.0, 6.3, 7.9, 9.1], "rev-vdW-DF2": [6.1, 8.0, 9.4, 10.3], "optB88-vdW": [5.6, 7.7, 9.1, 10.0], "spread": [2.1, 1.7, 1.5, 1.2]}}, "log10_share_of_sites_taken_if_it_did_not_react": {"r²SCAN+rVV10": [-0.1, -1.8, -3.4, -4.6], "rev-vdW-DF2": [-1.5, -3.5, -4.9, -5.8], "optB88-vdW": [-1.1, -3.2, -4.6, -5.6], "spread": [1.4, 1.7, 1.5, 1.2]}}, "reactions": [{"equation": "EtOH → OEt* + H*, by O–H scission", "vibrations": "calculated", "over_its_transition_state_from_the_bound_molecule": {"log10_prefactor_per_second_at_250_C": 12.6, "arrhenius_activation_energy_eV_at_250_C": {"r²SCAN+rVV10": 0.15, "rev-vdW-DF2": 0.16, "optB88-vdW": 0.21}, "log10_rate_constant_per_second": {"r²SCAN+rVV10": [10.8, 11.1, 11.3, 11.5], "rev-vdW-DF2": [10.7, 11.1, 11.3, 11.5], "optB88-vdW": [10.1, 10.5, 10.9, 11.1], "spread": [0.7, 0.6, 0.4, 0.4]}}, "log10_reverse_rate_constant_per_second": {"r²SCAN+rVV10": [-9.3, -4.9, -1.9, 0.3], "rev-vdW-DF2": [-7.2, -3.2, -0.5, 1.5], "optB88-vdW": [-7.5, -3.5, -0.7, 1.3], "spread": [2.1, 1.7, 1.4, 1.2]}, "log10_chance_that_a_colliding_molecule_reacts_before_it_leaves": {"r²SCAN+rVV10": [0.0, 0.0, 0.0, 0.0], "rev-vdW-DF2": [0.0, 0.0, 0.0, 0.0], "optB88-vdW": [0.0, 0.0, 0.0, 0.0], "spread": [0.0, 0.0, 0.0, 0.0]}, "log10_rate_per_site_per_second_if_it_were_the_only_reaction": {"r²SCAN+rVV10": [4.6, 4.5, 4.5, 4.5], "rev-vdW-DF2": [4.6, 4.5, 4.5, 4.4], "optB88-vdW": [4.6, 4.5, 4.5, 4.4], "spread": [0.0, 0.0, 0.0, 0.1]}}, {"equation": "EtOH → C₂H₅O* + H*, by C–H scission", "note": "By r²SCAN+rVV10 at 350 °C its H could return within a second, so its rate holds only if that H is carried off.", "vibrations": "calculated and estimated", "over_its_transition_state_from_the_bound_molecule": {"log10_prefactor_per_second_at_250_C": 12.6, "log10_rate_constant_per_second": {"r²SCAN+rVV10": [6.6, 7.7, 8.5, 9.1], "rev-vdW-DF2": [6.3, 7.5, 8.3, 8.9], "optB88-vdW": [5.2, 6.6, 7.6, 8.3], "spread": [1.4, 1.1, 0.9, 0.8]}}, "log10_rate_per_site_per_second_if_it_were_the_only_reaction": {"r²SCAN+rVV10": [4.6, 4.5, 4.4, 4.2], "rev-vdW-DF2": [4.4, 3.9, 3.4, 3.1], "optB88-vdW": [4.0, 3.4, 3.0, 2.7], "spread": [0.6, 1.1, 1.4, 1.5]}}]}, "run_times": ["placing of the adsorbate's starts, by geometry alone: 2 s on 4 vCPUs (Intel Xeon).", "relaxations with a learned potential, and not DFT, 2 runs (73 atoms): 2 to 31 s each on one shared H100.", "anneals by molecular dynamics, and relaxations with a learned potential, and not DFT, 3 runs (73 atoms): 30 to 59 s each on one shared H100.", "search for poses with the learned potential PET-MAD-S 1.6.0 and D3 (73 atoms): 742 s on 16 vCPUs (AMD EPYC).", "r²SCAN+rVV10 relaxation, with the learned potential PET-MAD choosing the steps, 9 runs (64 to 73 atoms): 106 to 631 s each on 16 vCPUs (AMD EPYC).", "r²SCAN+rVV10 single point, with a search for lower electronic states, 10 runs (64 to 73 atoms): 487 to 659 s each on 16 vCPUs (AMD EPYC).", "r²SCAN+rVV10 relaxation of a molecule in the DFT code, with the learned potential PET-MAD choosing the steps (9 atoms): 25 s on 8 vCPUs (AMD EPYC).", "r²SCAN+rVV10 single point of a molecule in the DFT code, with a search for lower electronic states (9 atoms): 20 s on 8 vCPUs (AMD EPYC).", "search for the step's paths with the learned potential PET-MAD and D3(BJ), 2 runs (73 atoms): 1,067 to 1,265 s each on 16 vCPUs (AMD EPYC).", "r²SCAN+rVV10 search for saddles and their ends in the DFT code, with the learned potential PET-MAD choosing the steps, 2 runs (73 atoms): 2,459 to 2,782 s each on 16 vCPUs (AMD EPYC).", "rev-vdW-DF2 single point of a molecule in the DFT code, with a search for lower electronic states (9 atoms): 15 s on 8 vCPUs (AMD EPYC).", "optB88-vdW single point of a molecule in the DFT code, with a search for lower electronic states (9 atoms): 16 s on 8 vCPUs (AMD EPYC).", "RPBE single point of a molecule in the DFT code, with a search for lower electronic states (9 atoms): 8 s on 8 vCPUs (AMD EPYC).", "rev-vdW-DF2 single point, with a search for lower electronic states, 3 runs (64 to 73 atoms): 269 to 345 s each on 16 vCPUs (AMD EPYC).", "optB88-vdW single point, with a search for lower electronic states, 3 runs (64 to 73 atoms): 270 to 338 s each on 16 vCPUs (AMD EPYC).", "RPBE single point, with a search for lower electronic states, 3 runs (64 to 73 atoms): 258 to 290 s each on 16 vCPUs (AMD EPYC).", "rev-vdW-DF2 single points on 3 structures in the DFT code, with a search for lower electronic states, 2 runs (73 atoms): 786 to 1,116 s each on 16 vCPUs (AMD EPYC).", "optB88-vdW single points on 3 structures in the DFT code, with a search for lower electronic states, 2 runs (73 atoms): 854 to 984 s each on 16 vCPUs (AMD EPYC).", "RPBE single points on 3 structures in the DFT code, with a search for lower electronic states, 2 runs (73 atoms): 767 to 851 s each on 16 vCPUs (AMD EPYC).", "r²SCAN+rVV10 force constants by finite differences in the DFT code, 3 runs (73 atoms): 2,030 to 2,351 s each on 16 vCPUs (AMD EPYC).", "r²SCAN+rVV10 force constants by finite differences in the DFT code (9 atoms): 192 s on 8 vCPUs (AMD EPYC)."]}